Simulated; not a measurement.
{"formula": "YBiS3", "space_group": "P2_1/m", "property": "lattice thermal conductivity", "of": {"temperature_K": 300}, "method": {"name": "the phonons' Boltzmann equation with three-phonon, four-phonon and isotope scattering, and wave-like tunnelling between branches, on forces from r²SCAN+rVV10", "program": "The DFT code, phono3py 4.13 and FourPhonon 1.3, with our own scripts for the force constants", "known_error": "In our test of r²SCAN+rVV10 near 300 K on 14 crystals of layers or chains, and none of molecules, it was typically a factor of 1.4 from the measured value, and mostly too high."}, "notes": ["The crystal is taken as perfectly ordered, and any mixing of its elements on one kind of site, as in a solid solution, would usually lower the conductivity, and greatly if their masses differ widely.", "The conductivity is a mean over directions, for the perfect lattice as it is at 0 K, whether or not that survives to this temperature.", "The force constants were fitted to the forces in 142 randomly displaced supercells, with Born charges found by perturbation theory with r²SCAN.", "Across weak bonds the value is the least sure: in three layered crystals, other random supercells moved it by 11 to 24%, and the ratio of the best direction to the worst by up to 37%.", "The strongest bonds set the cubic forces' share, which says little of a loosely held atom.", "The carriers' medians are weighted by the heat that each mode carries, and that of the free path needn't be the product of the other two. These medians follow whichever modes still carry the heat, so more scattering can raise them.", "The carriers' speed along a direction is only its part that way, and the figures that name no direction are of the mean.", "Branches are counted from the lowest at each wavevector.", "The phonons' mesh has 945 wavevectors, and a listed mode's share of the heat is that of all its equivalent wavevectors together. The modes nearest Γ also stand for the longer waves that the mesh misses, so their shares, and those of the lowest frequencies, depend on the mesh.", "Tunnelling between branches is in the conductivity, and is left out of the shares of the heat and of the medians.", "Wavevectors q are in the reciprocal axes of the conventional cell.", "The vibrations are calculated without spin–orbit coupling, which can shift them with such heavy atoms.", "The remaining notes are on the crystal's structure and ground state.", "Without spin–orbit coupling, the gap in r²SCAN+rVV10 of a compound of Pb, Bi or Po can be far wider than the real one, as it is in PbTe and Bi₂Te₃.", "With spin–orbit coupling a gap in r²SCAN+rVV10 is usually too narrow, so it needn't be nearer the real one than the gap without."], "caution": "Some of these results are doubtful; see the notes after them.", "values": {"conductivity_W_per_m_K": 3.6, "conductivity_by_axis_W_per_m_K": {"a": 3.7, "b": 6.1, "c": 0.89}, "isotopically_pure_conductivity_W_per_m_K": 3.6, "conductivity_in_100_nm_grains_W_per_m_K": 2.2, "conductivity_by_axis_within_one_100_nm_grain_W_per_m_K": {"a": 2.0, "b": 4.1, "c": 0.49}, "frequency_below_which_heat_is_carried_in_100_nm_grains_cm-1": {"50%": 45, "90%": 134}, "percent_of_heat_by_the_lowest_three_branches_in_100_nm_grains": 60, "lattice_thermal_diffusivity_mm2_per_s": 2.4, "isochoric_heat_capacity_MJ_per_m3_K": 1.5, "heat_carriers": {"median_free_path_nm": 50, "median_speed_km_per_s": 1.9, "median_lifetime_ps": 24, "percent_of_heat_capacity_that_carries_half_the_heat": 1.0}, "heat_carriers_along_the_best_direction": {"median_speed_km_per_s": 1.7, "median_lifetime_ps": 18, "percent_of_heat_capacity_that_carries_half_the_heat": 1.3}, "heat_carriers_along_the_worst_direction": {"median_speed_km_per_s": 1.1, "median_lifetime_ps": 57, "percent_of_heat_capacity_that_carries_half_the_heat": 0.12}, "frequency_below_which_heat_is_carried_cm-1": {"50%": 34, "90%": 96}, "percent_of_heat_by_frequency_cm-1": {"0 to 20": 18, "20 to 40": 40, "40 to 60": 18, "60 to 80": 9, "80 to 100": 6, "100 to 120": 1, "120 to 140": 2, "140 to 160": 1, "over 160": 4}, "percent_of_heat_by_branch": {"1": 22, "2": 27, "3": 24, "4": 2, "5": 3, "6": 5, "7 to 30": 17}, "modes_that_carry_the_most_heat": [{"branch": 3, "at": "q = (0, 1/15, 0)", "equivalent_wavevectors": 2, "frequency_cm-1": 24, "speed_km_per_s": 4.1, "lifetime_ps": 76, "percent_of_heat": 2.5}, {"branch": 3, "at": "q = (1/9, 0, 0)", "equivalent_wavevectors": 2, "frequency_cm-1": 22, "speed_km_per_s": 4.2, "lifetime_ps": 73, "percent_of_heat": 2.3}, {"branch": 3, "at": "q = (0, 1/15, 1/7)", "equivalent_wavevectors": 4, "frequency_cm-1": 26, "speed_km_per_s": 3.7, "lifetime_ps": 50, "percent_of_heat": 2.2}, {"branch": 3, "at": "q = (1/9, 1/15, 0)", "equivalent_wavevectors": 4, "frequency_cm-1": 32, "speed_km_per_s": 3.9, "lifetime_ps": 41, "percent_of_heat": 2.1}, {"branch": 2, "at": "q = (0, 1/15, 0)", "equivalent_wavevectors": 2, "frequency_cm-1": 13, "speed_km_per_s": 2.4, "lifetime_ps": 170, "percent_of_heat": 2.1}, {"branch": 2, "at": "q = (1/9, 0, 0)", "equivalent_wavevectors": 2, "frequency_cm-1": 13, "speed_km_per_s": 2.4, "lifetime_ps": 190, "percent_of_heat": 2.0}, {"branch": 2, "at": "q = (1/9, 1/15, 0)", "equivalent_wavevectors": 4, "frequency_cm-1": 18, "speed_km_per_s": 2.4, "lifetime_ps": 88, "percent_of_heat": 1.6}, {"branch": 2, "at": "q = (0, 1/15, 1/7)", "equivalent_wavevectors": 4, "frequency_cm-1": 17, "speed_km_per_s": 2.2, "lifetime_ps": 82, "percent_of_heat": 1.3}], "heat_capacity_weighted_anharmonic_linewidth_percent_of_frequency": 1.8, "cubic_forces_at_classical_thermal_displacements_percent_of_harmonic": 19, "four_phonon_percent_of_heat_carrying_phonons_scattering": 5, "tunnelling_percent_of_conductivity": 4}, "structure": {"cell": {"a": 7.118, "b": 3.995, "c": 9.071, "beta": 90.48}, "sites": [["Y", "2e", 0.0751, 0.25, 0.1959], ["Bi", "2e", 0.4149, 0.25, 0.8017], ["S", "2e", 0.096, 0.25, 0.6577], ["S", "2e", 0.4174, 0.25, 0.3399], ["S", "2e", 0.7824, 0.25, 0.9899]], "relaxed_in": "r²SCAN+rVV10", "starting_structure": "a calculated one from the Alexandria database"}, "ground_state": {"method": "r²SCAN+rVV10", "program": "dft", "energy_above_hull_meV_per_atom": 53, "magnetic_order": "none"}, "notes_on_the_results": {"notes": ["The conductivity would be 5% higher without four-phonon scattering, and 4% lower in the relaxation-time approximation.", "Our own correction for the longest sound waves, which phono3py's mesh samples poorly, gives 12% of the conductivity.", "The grains' walls are taken to scatter every phonon. The conductivity in grains includes 0.13 W/(m K) of tunnelling, which was calculated again with the walls' scattering added to the modes' widths. The values by axis within one grain include tunnelling.", "Tunnelling isn't calculated again for the mean values without four-phonon scattering and with one isotope of each element, but is held at 0.13 W/(m K).", "By the fitted force constants, the lowest optical mode at Γ is 46 cm⁻¹, moving the atoms mostly along b, with 91% of its kinetic energy on Bi; and the lowest mode of the waves that double the cell, at q = (0, 0, 1/2), is 20 cm⁻¹, moving the atoms mostly along b, with 56% of its kinetic energy on Bi, 22% on S and 22% on Y. Under 40 cm⁻¹ the fit can be off by tens of cm⁻¹, and can hide a weak instability. A mode can be low because its atoms are heavy, so these shares needn't show which atom is held most loosely.", "A separate calculation of its harmonic spectrum, by frozen waves, found no imaginary mode at its own wavevectors."]}, "run_times": {"this_property": ["Drawing of randomly displaced supercells: 2 s on 4 vCPUs (AMD EPYC).", "r²SCAN+rVV10 single point, 142 runs: from 6 s (30 atoms, 8 k-points) to 33 s (50 atoms, 24 k-points) on 16 vCPUs (AMD EPYC), summing to 25 min.", "r²SCAN+rVV10 single point, 4 runs (40 atoms, 4 k-points): 17 to 19 s each on 4 vCPUs (AMD EPYC), summing to 73 s.", "r²SCAN DFPT permittivity and Born charges with their ground state (10 atoms, 60 k-points, further k-points of its own for the field's response): 22 s on 16 vCPUs (AMD EPYC).", "phono3py and FourPhonon, phonon Boltzmann transport with three-phonon scattering and randomly sampled four-phonon processes, after a fit of force constants to given forces (10 atoms, 945 three-phonon q-points): 4.5 min on 16 vCPUs (AMD EPYC).", "Together these used 8.1 vCPU-hours."]}}